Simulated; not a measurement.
{"formula": "ThSi", "space_group": "Pnma", "property": "an error bar on a formation energy", "method": {"name": "BEEF-vdW's ensemble, starting from the crystal as relaxed in r²SCAN", "program": "VASP 6.6.1", "settings": {"compare": "elements"}, "run_in": "BEEF-vdW", "as_run": ["Energies in BEEF-vdW, by VASP. Each spread is one standard deviation over its ensemble of functionals, with the structures and densities held.", "The crystal was relaxed again in BEEF-vdW, and its volume fell by 0.5%."], "by_quantity": ["formation energy: BEEF-vdW, with its ensemble's spread"], "in_general": "The crystal, its elements and competing phases are relaxed in BEEF-vdW, which has an ensemble of variants (Wellendorff et al., 2012). All variants are GGAs with the same dispersion, so their spread misses shared errors. Of our 124 nonmagnetic compounds, 65% had a measured enthalpy within one spread. BEEF-vdW's formation enthalpies averaged 0.18 eV per atom too shallow for insulators, 0.12 for carbides, nitrides and borides, and about right for intermetallics. VASP gives the energies, their parts, forces and stresses, and ASE makes the ensemble's members from the parts. Our own scripts step the structures to their minima, take differences between phases, and work out the members' spread and shares."}, "notes": ["Energies in BEEF-vdW, by VASP. Each spread is one standard deviation over its ensemble of functionals, with the structures and densities held.", "It wasn't set against any competing phase."], "values": {"formation_energy_in_BEEF-vdW_in_eV_per_atom": -0.693, "spread_of_the_formation_energy_over_BEEF-vdW's_ensemble_in_eV_per_atom": 0.129}, "structure": {"cell": {"a": 7.99, "b": 4.127, "c": 5.917}, "sites": [["Th", "4c", 0.18, 0.25, 0.1236], ["Si", "4c", 0.0379, 0.25, 0.6262]], "relaxed_in": "r²SCAN", "starting_structure": "a measured one from the Crystallography Open Database"}, "notes_on_the_results": {"notes": ["The crystal was relaxed again in BEEF-vdW, and its volume fell by 0.5%.", "Formation energy: −0.693 eV per atom, with a spread of 0.129, from fcc Th (space group Fm-3m) and Si (space group Fd-3m)."], "on_the_method": {"uncertainty_of_the_calculation": {"formation energy": "0.13 eV per atom"}}}, "run_times": {"this_calculation": ["VASP, BEEF-vdW single point, 2 runs (8 atoms): 33 s (45 k-points, light settings) and 1.7 min (240 k-points) on 16 vCPUs (AMD EPYC).", "The learned potential PET-OMat, finite-difference Hessian to precondition DFT's relaxation, 2 runs (8 atoms): 9 to 13 s each on 4 vCPUs.", "VASP, BEEF-vdW relaxation, 2 runs (8 atoms, 3 steps): 93 s (96 k-points) and 2.2 min (240 k-points) on 16 vCPUs (AMD EPYC).", "VASP, BEEF-vdW single point with its error ensemble, 3 runs: from 16 s (1 atom, 15×15×15 k-mesh) to 60 s (8 atoms, 240 k-points) on 16 vCPUs (AMD EPYC), summing to 1.7 min.", "Together these used 2.1 vCPU-hours."]}}